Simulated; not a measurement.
{"formula": "RbAg2TiF8", "space_group": "P-1", "property": "Bader charges", "method": {"name": "r²SCAN, with Bader's analysis of the density", "program": "our DFT code", "known_error": "In our tests on over 100 crystals, our DFT code's and VASP's mean charges of an element differed by 0.01 e in the median, and by about 0.3 e at most, in perchlorates, where our DFT code's match a calculation with all the electrons."}, "notes": ["A Bader charge is not an oxidation state: in a salt it's usually smaller, and in an alloy it also counts how the atoms share the space.", "Our own script averages the atoms' charges, and gives any maximum of the density on a bond between two like atoms of a non-metal or metalloid to those atoms.", "The remaining notes are on the crystal's structure and ground state.", "r²SCAN can choose the wrong magnetic order, or give one to a crystal that really has none."], "caution": "The crystal's structure or ground state is in some doubt; see the notes after the results.", "structure": {"cell": {"a": 4.868, "b": 5.445, "c": 7.702, "alpha": 102.24, "beta": 98.83, "gamma": 84.42}, "sites": [["Rb", "1a", 0, 0, 0], ["Ag", "2i", 0.4245, 0.4756, 0.7648], ["Ti", "1b", 0, 0, 0.5], ["F", "2i", 0.1264, 0.7703, 0.3065], ["F", "2i", 0.2214, 0.8274, 0.6635], ["F", "2i", 0.2844, 0.2154, 0.5099], ["F", "2i", 0.4593, 0.2694, 0.9858]], "relaxed_in": "r²SCAN", "starting_structure": "a calculated one from the Alexandria database"}, "values": {"mean_charges_e": {"Rb": 0.92, "Ag": 1.05, "Ti": 2.54, "F": -0.69}, "mean_basin_volumes_Å3": {"Rb": 25.5, "Ag": 19.8, "Ti": 6.5, "F": 15.2}}, "ground_state": {"method": "r²SCAN", "program": "our DFT code", "energy_above_hull_meV_per_atom": 70, "magnetic_order": "ferromagnetic", "kind_of_order_is_decided_in_this_method": false}, "notes_on_the_results": {"notes": ["The remaining notes are on the crystal's structure and ground state.", "The magnetic order is undecided, since the lowest states are too close to rank with confidence.", "The gap depends on the order: in r²SCAN and on the same k-points, another state, with opposed spins and no net moment, has a gap that is 0.09 eV wider.", "In r²SCAN, a gap as narrow as this crystal's is often half the real one, or less."]}, "run_times": {"this_property": ["Our DFT code, r²SCAN single point with Bader charges (12 atoms, 224 k-points, spin-polarised): 40 s on 16 vCPUs (Intel Xeon)."]}}